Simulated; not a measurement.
{"formula": "Sr2SnS3F2", "space_group": "Pnma", "property": "relaxed structure and ground state", "method": {"name": "LDA", "program": "dft", "in_general": "The crystal is relaxed with density functional theory in a plane-wave PAW code, using LDA, the local density approximation, with spin. DFT starts from a learned potential's guess (PET-MAD or PET-OMat) where that lies near the starting structure, and from the starting structure too where the guess goes far. A few collinear magnetic orders are tried wherever a moment survives, and the relaxation keeps the starting symmetry unless such an order lowers it. All this is at 0 K, for perfectly ordered crystals, without zero-point energy, spin–orbit coupling, a Hubbard U or long-range dispersion forces.", "caveats": ["Its PAW files were made for PBE, and in tests two programs' LDA formation energies typically differed by 0.01 eV per atom, and by 0.02 in oxides."]}, "values": {"volume_Å3_per_atom": 19.52, "density_g_per_cm3": 4.55, "formation_energy_eV_per_atom": -2.33, "band_gap_eV": 1.91, "least_direct_gap_eV": 1.91, "magnetic_order": "none"}, "structure": {"cell": {"a": 5.814, "b": 18.56, "c": 5.788}, "sites": [["Sr", "8d", 0.2462, 0.0733, -0.0032], ["Sn", "4c", 0.3471, 0.25, 0.5686], ["S", "4c", 0.2628, 0.25, -0.013], ["S", "8d", 0.2583, 0.6308, -0.0121], ["F", "8d", 0.0008, 0.4994, 0.253]], "relaxed_in": "LDA", "starting_structure": "a measured one from the Crystallography Open Database", "before_relaxation": {"space_group": "Pnma", "cell": {"a": 5.936, "b": 18.842, "c": 5.949}, "sites": [["Sr", "8d", 0.247, 0.0736, 0.002], ["Sn", "4c", 0.335, 0.25, 0.553], ["S", "4c", 0.245, 0.25, 0.001], ["S", "8d", 0.246, 0.6338, 0.006], ["F", "8d", 0.027, 0.503, 0.232]]}}, "measured": ["Measured at an unlisted temperature: a = 5.936 Å, b = 18.842 Å and c = 5.949 Å (Inorganic Chemistry 45, 917, 2006; COD 4343867). The relaxed volume is 6.1% smaller. In the measured cell, the relaxed fractional coordinates put every atom within 0.22 Å of its measured place."], "notes_on_the_results": {"notes": ["Relaxed Sr₂SnS₃F₂: space group Pnma, 32 atoms in the primitive cell, 19.52 Å³ per atom, 4.55 g/cm³", "Neighbours: Sr has 4 F (3 at 2.46 and 1 at 2.47 Å) and 5 S at 3.04 to 3.28 Å [1 more S at 3.79 Å]. Sn has 4 S (2 at 2.34, 1 at 2.44 and 1 at 2.47 Å) [SnS₄, with angles of 98, 103, 109 and 142°]. S1 has 2 Sn at 2.44 and 2.47 Å (94° apart) and 2 Sr at 3.28 Å. S2 has 1 Sn at 2.34 Å and 4 Sr at 3.04 to 3.13 Å. F has 4 Sr (3 at 2.46 and 1 at 2.47 Å). The shortest Sn–Sn distance is 3.59 Å and Sr–Sr 3.95 Å.", "DFT ends in this structure both from the starting structure and from a learned potential's guess.", "Formation energy: −2.330 eV per atom, from fcc Sr (space group Fm-3m), white Sn (space group I4_1/amd; LDA puts this form 18 meV per atom lower than grey Sn), orthorhombic S₈ (space group Fddd) and F₂ molecules.", "Magnetism: no moments survive from a start with parallel spins.", "Band gap (LDA): 1.91 eV, direct, at Γ."]}, "run_times": {"this_calculation": ["The learned potential PET-MAD, first guess at the structure, which DFT may not use (32 atoms): 13 s on 4 vCPUs (Intel Xeon).", "LDA single point, 2 runs (32 atoms, 16 k-points, spin-polarised): 24 s each on 4 vCPUs (AMD EPYC).", "LDA single point (32 atoms, 80 k-points): 13 s on 16 vCPUs (AMD EPYC).", "LDA relaxation (32 atoms, 16 k-points, 6 steps): 8 s on 16 vCPUs (AMD EPYC).", "LDA relaxation (32 atoms, 12 k-points, 5 steps): 20 s on 4 vCPUs (AMD EPYC).", "LDA single point with band energies (32 atoms, 18 k-points, bands at 48 k-points): 12 s on 16 vCPUs (AMD EPYC).", "LDA single point with band energies (32 atoms, 18 k-points, bands at 4 k-points): 15 s on 4 vCPUs (AMD EPYC).", "Together these used 15 vCPU-minutes."]}}